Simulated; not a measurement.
{"material": "amorphous SiO₂/largely crystalline HfO₂ with an oxide layer of 75% Al and 25% La", "family": "dipole layers between amorphous silica and largely crystalline hafnia", "design": {"dopant": "Al", "codopant": "La", "share": 25}, "added_cations_1e14_per_cm2": {"Al": 5.44, "La": 1.81}, "method": "Learned potentials made this structure. NEP89 quenched the two films, and PET-MAD relaxed them, and then, with every mass set to 25 u, melted the middle of the stack at 5000 K, held it at 3200 K for 4.5 ps, cooled it to 1400 K in 9 ps and then to 100 K, and relaxed it. r²SCAN at 500 eV (PAW, Γ point, dipole correction) then relaxed it for up to 12 steps, towards 0.12 eV/Å. Atoms tagged 0 stayed where the potentials put them, and those tagged 2 moved as one body. The undoped stacks' and crystalline oxides' values were calculated beforehand in the DFT code, with the same PAW files. A threshold shift is the vacuum step of a blank, which is the same stack with a layer of HfO₂, less this stack's.", "check_against_measurements": "This method missed its check: for six elements, differences between mean shifts were 0.32 V off, where 0.25 was allowed and predicting no change gives 0.44. That supports a large change's direction, and not its size. The other quantities are unchecked. Measured with Al alone, in other stacks: +40 mV for each 10¹⁴/cm² (Suarez-Segovia et al., IEEE Electron Device Letters), and +0.12 V for 0.56 nm of its oxide (Zheng et al., IEEE Transactions on Electron Devices, 2022).", "limits": "There is no silicon channel, gate metal or fixed charge, and the layer was put at the interface by hand. The potentials have no explicit long-range electrostatics. PET-MAD's energies favour large dipoles more than r²SCAN's do, so it probably exaggerates differences between layers. The slab's free faces can set its gap. The melt's height is fixed by an assumed volume for each oxide, which the added thickness mostly repeats.", "note": "This is one small glass. Its step scatters from glass to glass by 0.6 to 1.2 V, depending on the layer, so only the mean of many is a prediction. A state's shares are as the DFT code divides it among the atoms, and another division would give other shares.", "zero_of_the_shifts": "The blank only adds HfO₂ to HfO₂, which should shift nothing, yet its vacuum step lies 0.26 ± 0.05 V from that of the stack with no layer, for an unknown cause. So the zero of these shifts is unsure by about that much, and those from the blank were mostly more negative than the measured ones. This layer's mean shift is negative from the blank and positive from the stack with no layer, so the calculation doesn't show which way it moves a threshold.", "threshold_shift_of_all_cells_V": {"mean": -0.22, "standard_error": 0.081, "cells": 126, "mean_from_the_stack_with_no_layer": 0.052}, "r2SCAN": {"vacuum_step_hafnia_less_silica_eV": -1.744, "slab_gap_eV": 4.346, "highest_filled_state_shares": {"Si": 0.01, "O": 0.94, "Hf": 0.03, "Al": 0.0, "La": 0.02}, "lowest_empty_state_shares": {"Si": 0.0, "O": 0.39, "Hf": 0.61, "Al": 0.0, "La": 0.0}, "threshold_shift_V": 1.123, "largest_force_left_eV_per_angstrom": 0.115, "dopants": {"Al": {"effective_coordination_number": 3.87, "oxygen_bond_angstrom": 1.766, "share_of_its_oxygens_on_Si": 0.6, "share_of_its_oxygens_on_Hf": 0.35}, "La": {"effective_coordination_number": 4.36, "oxygen_bond_angstrom": 2.371, "share_of_its_oxygens_on_Si": 0.43, "share_of_its_oxygens_on_Hf": 0.29}}, "Si_O_Si_bridges": 40, "oxygens_on_one_Si": 16, "O_O_bonds": 0}, "structure_from_the_learned_potentials": {"cell_angstrom": [10.5, 10.5, 29.0], "elements": "Si O O Si Si O O O O Si O O O Si O Si O Si O O O O Si O Si Si Si Si O O Si O O O Si Si Si Si O O O O Si O O O Si O O O O O O O O Si O O O O O O O O O Si O Si O Si O Si O O O Hf O O Hf O Hf Hf Hf O O Hf Hf O Hf O O O Hf O Hf O O O O O Hf Hf O O Hf O Hf O O O O O O Hf Hf O O Hf O O O O O Hf O Hf O O O Hf O Hf O O O Hf Hf O O Hf O O O O O O Al O O La O La O O O O O O Al Al Al Al Al O", "tags": "01111010111010101101110001110011001101001000010100111111110111100010000121221121212121122221121111212221221111211112212212112222221221121211212111111111111111111111", "positions_angstrom": [[6.169, 8.598, 8.578], [9.561, 10.243, 12.779], [9.84, 3.215, 9.706], [8.873, 10.177, 11.296], [9.025, 4.055, 15.433], [3.147, 6.063, 6.819], [3.514, 7.396, 11.082], [7.966, 6.501, 6.075], [5.679, 7.897, 9.964], [8.936, 6.104, 11.992], [9.039, 2.909, 16.584], [3.481, 0.656, 8.238], [7.784, 3.477, 14.499], [1.668, 5.991, 7.509], [9.566, 6.906, 13.224], [1.436, 3.488, 6.21], [7.85, 0.61, 14.707], [9.377, 0.138, 14.366], [7.749, 8.847, 8.769], [1.804, 5.522, 13.775], [5.122, 1.075, 10.256], [1.052, 7.226, 11.472], [9.06, 3.06, 6.555], [9.16, 4.525, 7.2], [2.323, 1.757, 8.426], [10.181, 3.483, 11.254], [7.76, 3.543, 12.867], [2.181, 6.602, 10.573], [2.502, 4.258, 5.196], [5.231, 5.897, 5.419], [8.722, 7.809, 9.57], [9.045, 2.82, 12.239], [0.892, 1.212, 8.948], [1.892, 6.64, 8.988], [5.106, 7.039, 11.218], [1.501, 4.462, 14.954], [6.396, 6.218, 6.562], [2.915, 6.763, 16.408], [6.425, 4.864, 7.5], [9.197, 1.808, 7.589], [10.385, 4.294, 14.68], [5.918, 7.503, 7.418], [6.14, 3.351, 6.923], [2.119, 2.193, 6.874], [5.834, 2.175, 7.992], [2.834, 2.867, 9.478], [3.899, 4.96, 5.846], [5.496, 7.599, 12.694], [10.445, 3.09, 5.615], [4.702, 3.563, 6.174], [2.448, 5.047, 10.844], [3.849, 3.18, 11.877], [10.055, 5.064, 11.446], [1.165, 2.922, 11.591], [6.39, 2.929, 12.156], [2.558, 3.474, 10.944], [5.294, 5.388, 11.164], [9.163, 0.845, 10.199], [7.493, 2.953, 6.04], [7.742, 5.15, 12.636], [8.172, 6.81, 10.756], [9.514, 8.871, 10.524], [9.782, 9.432, 15.436], [9.209, 6.753, 8.406], [0.376, 6.528, 6.588], [5.028, 0.92, 8.657], [7.3, 10.358, 11.566], [9.854, 1.72, 9.071], [5.696, 10.062, 8.157], [9.309, 6.097, 6.958], [1.32, 4.409, 7.569], [5.085, 4.158, 12.237], [7.336, 10.135, 21.986], [5.52, 8.781, 20.235], [2.082, 2.399, 23.751], [5.586, 3.77, 22.276], [0.466, 3.677, 18.174], [9.028, 8.538, 20.05], [3.838, 6.354, 23.379], [2.131, 8.885, 20.046], [2.086, 3.769, 22.278], [5.458, 10.426, 17.577], [9.085, 9.021, 22.279], [5.636, 0.984, 19.485], [5.589, 5.209, 23.802], [7.322, 2.082, 19.699], [0.484, 7.632, 19.694], [7.335, 7.609, 21.794], [0.338, 6.356, 23.379], [0.333, 7.608, 21.794], [9.086, 7.65, 23.752], [5.379, 6.344, 19.734], [2.178, 10.205, 18.163], [5.588, 10.459, 23.802], [2.041, 4.897, 18.579], [3.736, 1.053, 17.842], [10.474, 6.089, 18.578], [9.062, 3.476, 20.005], [2.083, 7.649, 23.754], [3.976, 9.071, 18.121], [2.085, 9.02, 22.28], [7.338, 6.355, 23.378], [3.831, 7.608, 21.795], [5.415, 9.615, 15.639], [0.336, 1.106, 23.376], [0.336, 10.133, 21.988], [0.397, 2.178, 19.554], [3.535, 6.404, 17.889], [9.164, 0.879, 19.776], [5.228, 0.496, 13.245], [0.332, 2.357, 21.792], [3.973, 7.103, 15.26], [1.966, 2.977, 15.373], [9.08, 4.649, 18.188], [7.089, 7.594, 19.703], [9.086, 10.459, 23.802], [3.83, 2.357, 21.793], [5.625, 4.826, 18.441], [0.338, 4.885, 21.989], [2.087, 10.458, 23.803], [2.038, 3.525, 20.154], [5.583, 2.4, 23.748], [2.135, 6.356, 19.959], [3.83, 7.66, 19.627], [2.089, 5.207, 23.804], [3.836, 1.106, 23.377], [9.083, 2.4, 23.748], [3.836, 4.884, 21.989], [5.584, 7.65, 23.75], [9.086, 3.771, 22.276], [5.765, 5.331, 16.619], [7.337, 1.107, 23.375], [3.835, 10.133, 21.989], [7.115, 3.349, 18.066], [3.813, 3.808, 18.377], [5.586, 9.021, 22.278], [3.878, 2.173, 19.602], [7.332, 2.36, 21.792], [5.663, 3.443, 20.175], [8.984, 9.943, 18.385], [9.087, 5.209, 23.802], [7.655, 5.834, 18.93], [7.337, 4.886, 21.986], [2.102, 1.017, 19.768], [1.97, 10.426, 15.976], [8.597, 5.36, 16.268], [0.988, 8.993, 15.523], [0.297, 9.107, 18.274], [2.003, 5.336, 16.322], [6.3, 6.28, 14.789], [10.379, 1.336, 14.71], [3.872, 8.92, 13.788], [7.601, 0.848, 17.782], [1.802, 7.906, 16.662], [1.553, 8.347, 13.995], [5.185, 4.662, 13.72], [7.222, 8.893, 18.149], [0.578, 1.151, 17.688], [0.855, 6.94, 13.172], [7.413, 2.183, 16.647], [6.107, 0.492, 14.759], [5.982, 0.962, 11.723], [1.097, 1.531, 15.923], [5.853, 1.61, 16.115]]}, "structure_after_r2SCAN": {"cell_angstrom": [10.5, 10.5, 29.0], "elements": "Si O O Si Si O O O O Si O O O Si O Si O Si O O O O Si O Si Si Si Si O O Si O O O Si Si Si Si O O O O Si O O O Si O O O O O O O O Si O O O O O O O O O Si O Si O Si O Si O O O Hf O O Hf O Hf Hf Hf O O Hf Hf O Hf O O O Hf O Hf O O O O O Hf Hf O O Hf O Hf O O O O O O Hf Hf O O Hf O O O O O Hf O Hf O O O Hf O Hf O O O Hf Hf O O Hf O O O O O O Al O O La O La O O O O O O Al Al Al Al Al O", "tags": "01111010111010101101110001110011001101001000010100111111110111100010000121221121212121122221121111212221221111211112212212112222221221121211212111111111111111111111", "positions_angstrom": [[6.169, 8.598, 8.578], [9.546, 10.262, 12.721], [9.838, 3.218, 9.69], [8.844, 10.171, 11.251], [8.964, 4.087, 15.334], [3.147, 6.063, 6.819], [3.477, 7.394, 11.11], [7.966, 6.501, 6.075], [5.636, 7.9, 9.943], [8.894, 6.102, 11.948], [8.931, 2.985, 16.522], [3.481, 0.656, 8.238], [7.716, 3.458, 14.442], [1.668, 5.991, 7.509], [9.495, 6.937, 13.169], [1.436, 3.488, 6.21], [7.747, 0.642, 14.538], [9.286, 0.191, 14.279], [7.749, 8.847, 8.769], [1.73, 5.576, 13.668], [5.099, 1.101, 10.241], [1.0, 7.263, 11.416], [9.06, 3.06, 6.555], [9.16, 4.525, 7.2], [2.323, 1.757, 8.426], [10.155, 3.487, 11.242], [7.703, 3.54, 12.812], [2.147, 6.605, 10.57], [2.502, 4.258, 5.196], [5.231, 5.897, 5.419], [8.722, 7.81, 9.555], [8.991, 2.826, 12.189], [0.892, 1.212, 8.948], [1.892, 6.64, 8.988], [5.075, 7.033, 11.189], [1.434, 4.502, 14.832], [6.396, 6.218, 6.562], [2.819, 6.821, 16.276], [6.425, 4.864, 7.5], [9.197, 1.808, 7.589], [10.317, 4.316, 14.571], [5.918, 7.503, 7.418], [6.14, 3.351, 6.923], [2.119, 2.193, 6.874], [5.834, 2.175, 7.992], [2.818, 2.872, 9.483], [3.899, 4.96, 5.846], [5.488, 7.618, 12.644], [10.445, 3.09, 5.615], [4.702, 3.563, 6.174], [2.395, 5.052, 10.846], [3.796, 3.198, 11.893], [10.027, 5.071, 11.423], [1.132, 2.918, 11.597], [6.339, 2.936, 12.1], [2.519, 3.482, 10.943], [5.257, 5.386, 11.11], [9.12, 0.842, 10.162], [7.493, 2.953, 6.04], [7.711, 5.145, 12.593], [8.133, 6.816, 10.72], [9.514, 8.872, 10.5], [9.662, 9.504, 15.388], [9.209, 6.753, 8.406], [0.376, 6.528, 6.588], [5.028, 0.92, 8.657], [7.268, 10.328, 11.524], [9.854, 1.72, 9.071], [5.696, 10.062, 8.157], [9.309, 6.097, 6.958], [1.32, 4.409, 7.569], [5.044, 4.17, 12.205], [7.197, 10.227, 21.81], [5.393, 8.888, 20.057], [1.943, 2.492, 23.576], [5.447, 3.863, 22.101], [0.337, 3.798, 18.032], [8.897, 8.652, 19.873], [3.699, 6.447, 23.204], [2.008, 8.99, 19.878], [1.946, 3.862, 22.103], [5.346, 10.507, 17.431], [8.946, 9.113, 22.103], [5.51, 1.077, 19.337], [5.449, 5.301, 23.627], [7.193, 2.173, 19.525], [0.348, 7.746, 19.515], [7.195, 7.701, 21.619], [0.199, 6.448, 23.204], [0.194, 7.7, 21.619], [8.946, 7.743, 23.577], [5.258, 6.451, 19.6], [2.073, 10.305, 18.039], [5.448, 10.552, 23.626], [1.913, 4.992, 18.438], [3.62, 1.145, 17.692], [10.316, 6.204, 18.437], [8.915, 3.573, 19.838], [1.944, 7.742, 23.579], [3.852, 9.158, 17.96], [1.946, 9.112, 22.105], [7.198, 6.448, 23.203], [3.691, 7.7, 21.62], [5.34, 9.65, 15.524], [0.197, 1.199, 23.201], [0.196, 10.226, 21.813], [0.271, 2.276, 19.384], [3.455, 6.467, 17.75], [9.041, 0.975, 19.586], [5.136, 0.506, 13.141], [0.193, 2.45, 21.617], [3.877, 7.177, 15.139], [1.912, 3.018, 15.225], [8.942, 4.759, 18.053], [6.963, 7.696, 19.537], [8.946, 10.551, 23.627], [3.69, 2.45, 21.618], [5.469, 4.934, 18.294], [0.198, 4.977, 21.814], [1.947, 10.55, 23.627], [1.906, 3.626, 19.996], [5.444, 2.493, 23.572], [1.998, 6.472, 19.789], [3.708, 7.753, 19.46], [1.949, 5.3, 23.628], [3.697, 1.199, 23.202], [8.944, 2.493, 23.573], [3.697, 4.976, 21.813], [5.444, 7.743, 23.575], [8.947, 3.864, 22.101], [5.686, 5.448, 16.493], [7.197, 1.2, 23.2], [3.696, 10.226, 21.813], [6.948, 3.446, 17.9], [3.674, 3.894, 18.218], [5.446, 9.114, 22.102], [3.754, 2.266, 19.437], [7.192, 2.452, 21.616], [5.527, 3.538, 20.01], [8.855, 10.04, 18.185], [8.948, 5.302, 23.627], [7.511, 5.935, 18.772], [7.198, 4.979, 21.811], [1.977, 1.12, 19.636], [1.861, 10.473, 15.86], [8.521, 5.433, 16.099], [0.871, 9.039, 15.452], [0.181, 9.228, 18.106], [1.92, 5.383, 16.197], [6.308, 6.385, 14.687], [10.267, 1.403, 14.625], [3.761, 8.958, 13.644], [7.46, 0.95, 17.62], [1.678, 7.926, 16.561], [1.438, 8.412, 13.92], [5.191, 4.704, 13.672], [7.099, 8.983, 17.968], [0.507, 1.279, 17.537], [0.774, 6.993, 13.107], [7.269, 2.305, 16.49], [6.016, 0.518, 14.642], [5.978, 0.967, 11.678], [1.028, 1.593, 15.787], [5.737, 1.668, 15.951]]}, "run_times": ["melt and quench of 2 cells with the learned potential PET-MAD, 64 runs (164 atoms): 3,128 to 5,920 s each on 4 vCPUs (AMD EPYC).", "r²SCAN relaxation, 128 runs (164 atoms): 128 to 1,549 s each on 16 vCPUs (AMD EPYC, Intel Xeon).", "HSE06 single point, 4 runs (164 atoms): 584 to 747 s each on 16 vCPUs (Intel Xeon)."]}